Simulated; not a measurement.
{"formula": "SrAl2Ge2O8", "space_group": "P-3", "property": "refractive index and optical absorption", "method": {"name": "r²SCAN by independent particles, moved to HSE06's gap, without excitons, local fields, phonons or spin–orbit coupling", "program": "dft", "known_error": "In our tests on 54 crystals with direct gaps over 1.2 eV, it missed the refractive index measured below the gap by 3% on average, while Abbe numbers were about a quarter too high, and absorption near the edge was often only half the measured."}, "notes": ["The remaining notes are on the crystal's structure and ground state.", "The gap in r²SCAN is typically 20 to 30% too narrow, by our tests."], "values": {"refractive_index_at_long_wavelengths": 1.6, "electronic_permittivity": 2.56, "refractive_index_at_589_nm": 1.61, "refractive_index_at_589_nm_by_polarisation": {"across c": 1.61, "along c": 1.62}, "birefringence_at_long_wavelengths": 0.006, "birefringence_at_589_nm": 0.005, "abbe_number": 61, "onset_of_direct_absorption_at_1_per_μm_eV": 6.2, "onset_above_band_gap_eV": 0.46, "onset_of_direct_absorption_at_10_per_μm_eV": 6.98, "direct_absorption_at_589_nm_per_μm": 0, "efficiency_of_an_ideal_solar_cell_0.5_μm_thick_by_direct_absorption_percent": 0.0}, "structure": {"cell": {"a": 5.314, "c": 7.766}, "sites": [["Sr", "1a", 0, 0, 0], ["Al", "2d", "1/3", "2/3", 0.2815], ["Ge", "2d", "1/3", "2/3", 0.7194], ["O", "2d", "1/3", "2/3", 0.5006], ["O", "6g", -0.0007, 0.392, 0.1964]], "relaxed_in": "r²SCAN", "starting_structure": "a calculated one, made by putting other elements into a structure from the Materials Project or the Crystallography Open Database and relaxing it with the learned potential PET-OMat"}, "ground_state": {"method": "r²SCAN", "program": "dft", "energy_above_hull_meV_per_atom": 12, "magnetic_order": "none"}, "notes_on_the_results": {"notes": ["Every transition is moved up by 1.18 eV, which makes the least direct gap 5.86 eV, as in HSE06. The band gap in HSE06 is 5.73 eV, and without phonons nothing is absorbed between the two.", "The transition across r²SCAN's least direct gap, at Γ, is weak: its Kane energy 2|p|²/m is 0.55 eV, as a mean over polarisations (0.83 across c and 0.00 along c). That is summed over the 2 transitions within about 0.03 eV of the lowest. The first transition at that point whose mean Kane energy is 1 eV or more lies 0.80 eV higher.", "Direct absorption that is under 1 per μm, but can still matter in a thick piece, begins at the least direct gap of 5.86 eV.", "Some polarisation reaches 1 per μm at 6.02 eV, and at 6.65 eV all of them do, a spread of 0.63 eV. By axis, it is first reached at 6.02 eV across c and 6.65 eV along c.", "Up to 13 eV, the mean ε₂, smoothed, has peaks of 2.2 at 9.6 eV, 2.8 at 10.8 eV and 2.4 at 12.7 eV.", "The onsets share the error of HSE06's gap. In our tests on crystals other than halides to which it gave 4 to 6 eV, HSE06 missed 14 measured band gaps by 0.4 eV on average, nearly always too narrow, and 28 edges of absorption by as much, either way."]}, "run_times": {"this_property": ["HSE06 single point with band energies (13 atoms, 24 k-points, bands at 1 k-point): 12 s on 16 vCPUs (AMD EPYC).", "r²SCAN single point with independent-particle optics, 2 runs (13 atoms, 81 k-points): 8 s (1 k-point for the optics, 31 empty bands) and 3.4 min (46 empty bands) on 4 vCPUs (AMD EPYC).", "Together these used 17 vCPU-minutes."]}}